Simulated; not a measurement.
{"formula": "C18H36B20Cu2", "space_group": "P-1", "property": "refractive index and optical absorption", "method": {"name": "r²SCAN+rVV10 by independent particles, moved to HSE06's gap, without excitons, local fields, phonons or spin–orbit coupling", "program": "dft", "known_error": "In our tests on three crystals of molecules or rare-gas atoms the refractive index was 6 to 9% too high, partly because their relaxed cells are denser than the measured ones."}, "notes": ["The onsets rest on HSE06's gap, which is too narrow in such crystals, and leave out excitons, which lower a real edge and so take back much of that error, or reverse it. In our two tests, that gap lay 0.3 and 0.4 eV above the measured edge of absorption.", "Coordinates of k are in the reciprocal axes of the conventional cell.", "The remaining notes are on the crystal's structure and ground state.", "In a crystal of molecules, the gap in r²SCAN+rVV10 was typically 35 to 45% narrower than by G₀W₀ in our tests."], "values": {"refractive_index_at_long_wavelengths": 1.82, "electronic_permittivity": 3.3, "refractive_index_at_589_nm": 1.85, "refractive_index_at_589_nm_by_polarisation": {"at 41° from b": 1.78, "at 31° from a": 1.86, "at 22° from c": 1.92}, "birefringence_at_long_wavelengths": 0.116, "birefringence_at_589_nm": 0.136, "abbe_number": 30, "onset_of_direct_absorption_at_1_per_μm_eV": 4.4, "onset_above_band_gap_eV": 0.08, "onset_of_direct_absorption_at_10_per_μm_eV": 4.44, "direct_absorption_at_589_nm_per_μm": 0, "efficiency_of_an_ideal_solar_cell_0.5_μm_thick_by_direct_absorption_percent": 0.0}, "structure": {"cell": {"a": 6.773, "b": 9.246, "c": 11.294, "alpha": 92.35, "beta": 94.69, "gamma": 105.55}, "sites": [["Cu", "2i", 0.2369, 0.3026, 0.2865], ["B", "2i", 0.2454, 0.2652, 0.6994], ["B", "2i", 0.2629, 0.3009, 0.5476], ["B", "2i", 0.2966, 0.6167, 0.4124], ["B", "2i", 0.3147, 0.6531, 0.262], ["B", "2i", 0.3358, 0.1448, 0.6028], ["B", "2i", 0.3417, 0.4517, 0.6591], ["B", "2i", 0.3902, 0.8043, 0.3727], ["B", "2i", 0.4594, 0.1989, 0.7485], ["B", "2i", 0.4631, 0.3887, 0.7822], ["B", "2i", 0.4872, 0.2582, 0.5033], ["C", "2i", 0.0793, 0.8281, 0.7853], ["C", "2i", 0.0506, 0.2262, 0.0244], ["C", "2i", 0.0674, 0.0913, 0.2413], ["C", "2i", 0.0894, 0.7609, 0.8942], ["C", "2i", 0.2038, 0.1555, 0.0523], ["C", "2i", 0.2161, 0.0901, 0.1611], ["C", "2i", 0.2452, 0.6762, 0.9219], ["C", "2i", 0.3942, 0.5069, 0.3186], ["C", "2i", 0.4885, 0.4391, 0.5448], ["H", "2i", 0.0611, 0.0276, 0.32], ["H", "2i", 0.041, 0.2737, 0.9386], ["H", "2i", 0.083, 0.2291, 0.738], ["H", "2i", 0.123, 0.2992, 0.4759], ["H", "2i", 0.142, 0.5619, 0.4541], ["H", "2i", 0.1938, 0.8263, 0.7237], ["H", "2i", 0.1603, 0.6224, 0.1974], ["H", "2i", 0.1716, 0.5551, 0.9182], ["H", "2i", 0.321, 0.7078, 1.0118], ["H", "2i", 0.2369, 0.0202, 0.5711], ["H", "2i", 0.2607, 0.5499, 0.6628], ["H", "2i", 0.3129, 0.1496, -0.0114], ["H", "2i", 0.331, 0.0305, 0.1815], ["H", "2i", 0.2909, 0.8908, 0.3855], ["H", "2i", 0.3619, 0.6952, 0.859], ["H", "2i", 0.4503, 0.1124, 0.8244], ["H", "2i", 0.4643, 0.4467, 0.8781], ["H", "2i", 0.4999, 0.2274, 0.4013]], "relaxed_in": "r²SCAN+rVV10", "starting_structure": "a measured one from the Crystallography Open Database"}, "ground_state": {"method": "r²SCAN+rVV10", "program": "dft", "energy_above_hull_meV_per_atom": 143, "magnetic_order": "none"}, "notes_on_the_results": {"notes": ["Every transition is moved up by 1.08 eV, which makes the least direct gap 4.40 eV, as in HSE06. The band gap in HSE06 is 4.33 eV, and without phonons nothing is absorbed between the two.", "The transition across r²SCAN+rVV10's least direct gap, at a point near k = (−0.51, 0.43, 0.4), is weak: its Kane energy 2|p|²/m is 0.19 eV, as a mean over polarisations. The first transition at that point whose mean Kane energy is 1 eV or more lies 1.93 eV higher. But absorption is strong just above that gap, so the transition across the least direct gap doesn't describe the edge.", "Some polarisation reaches 1 per μm at 4.40 eV, and at 4.73 eV all of them do, a spread of 0.33 eV. The first polarisation lies at 25° from c and the last at 37° from b, 81° apart.", "Up to 11 eV, the mean ε₂, smoothed by 0.1 eV, has peaks of 2.2 at 4.9 eV, 0.66 at 5.6 eV, 2.2 at 6.9 eV and 3.5 at 8.2 eV.", "The remaining notes are on the crystal's structure and ground state.", "Its volume ends 7% smaller than in the measured structure from which it began. The calculation leaves out thermal and zero-point expansion."]}, "run_times": {"this_property": ["HSE06 single point with band energies (76 atoms, 12 k-points, bands at 7 k-points): 44 s on 32 vCPUs (Intel Xeon).", "r²SCAN+rVV10 single point with independent-particle optics (76 atoms, 24 k-points, 12-point k-mesh for the optics, 275 bands, k·p interpolation between the k-points): 1.9 min on 16 vCPUs (Intel Xeon).", "r²SCAN+rVV10 single point with independent-particle optics (76 atoms, 24 k-points, 1 k-point for the optics, 103 empty bands): 33 s on 16 vCPUs (AMD EPYC).", "Together these used 63 vCPU-minutes."]}}